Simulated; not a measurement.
{"formula": "Y8Si11", "space_group": "Imm2", "property": "electron–phonon coupling and superconductivity", "method": {"name": "Harmonic phonons and their coupling to the electrons by linear response in r²SCAN, without spin–orbit coupling, and then the isotropic Eliashberg equations, with an assumed μ* of 0.13, the conventional value (arXiv:cond-mat/9604124), which we take at the phonons' root mean square energy", "program": "dft", "known_error": "In our tests on 39 superconductors it gave 0.3 to 5.5 times the measured transition temperature, and typically 1.3 times, on 20 its λ was typically 1.5 times the value inferred from experiment, and a few metals that hardly superconduct, or don't, got transitions of up to 12 K."}, "notes": ["The mesh of phonons stands for a supercell 13 Å wide. The electrons' smearing of 0.4 eV, with which the phonons were calculated, can hide a weak charge-density wave. For the sums over the Fermi surface, the phonons and their coupling were interpolated onto a much denser mesh.", "A transition temperature of zero means that none was found down to 0.1 K.", "Our own script gets the gap at 0 K, which is Δ and not 2Δ, from the isotropic transition by Mitrović's fit, the coherence length from that gap, and the penetration depth from λ and the plasma energy, as means over directions for a crystal without defects."], "caution": "Some of these results are doubtful; see the notes after them.", "values": {"electron_phonon_coupling_lambda": 0.35, "lambda_by_the_element_that_moves": {"Y": 0.17, "Si": 0.18}, "three_lowest_branches_share_of_lambda_percent": 11, "most_strongly_coupled_share_of_the_zone_that_gives_half_of_lambda_percent": 46, "superconducting_temperature_K": 0.12, "superconducting_temperature_at_other_mu_star_K": {"0.10": 0.39, "0.16": 0}, "superconducting_temperature_anisotropic_K": 0.17, "superconducting_temperature_by_mcmillans_formula_K": 0.14, "superconducting_temperature_by_allen_and_dynes_formula_K": 0.14, "superconducting_gap_meV": 0.018, "london_penetration_depth_nm": 86, "coherence_length_nm": 3200, "sommerfeld_coefficient_with_phonon_enhancement_mJ_per_K2_per_mol_of_formula_units": 23, "states_of_both_spins_at_fermi_level_per_eV_per_atom": 0.38, "plasma_energy_eV": 2.7, "root_mean_square_fermi_speed_1e6_m_per_s": 0.38, "coupling_weighted_logarithmic_mean_phonon_energy_meV": 21, "coupling_weighted_root_mean_square_phonon_energy_meV": 26, "lambda_times_mean_square_phonon_energy_meV2": 240, "phonon_energy_below_which_half_of_lambda_lies_meV": 19, "highest_phonon_energy_meV": 54}, "structure": {"cell": {"a": 4.233, "b": 7.671, "c": 24.01}, "sites": [["Y", "2a", 0, 0, 0], ["Y", "2a", 0, 0, 0.2731], ["Y", "2b", 0, 0.5, 0.0046], ["Y", "2b", 0, 0.5, 0.2754], ["Y", "4d", 0, 0.2503, 0.8717], ["Y", "4d", 0, 0.2565, 0.1437], ["Si", "2a", 0, 0, 0.3973], ["Si", "2a", 0, 0, 0.5912], ["Si", "2a", 0, 0, 0.6893], ["Si", "2b", 0, 0.5, 0.3993], ["Si", "2b", 0, 0.5, 0.6805], ["Si", "4d", 0, 0.247, 0.4595], ["Si", "4d", 0, 0.256, 0.747], ["Si", "4d", 0, 0.2968, 0.5587]], "relaxed_in": "r²SCAN", "starting_structure": "a calculated one from the Open Quantum Materials Database"}, "ground_state": {"method": "r²SCAN", "program": "dft", "energy_above_hull_meV_per_atom": 4, "magnetic_order": "none"}, "notes_on_the_results": {"notes": ["The anisotropic transition temperature is from equations that let the gap vary over the Fermi surface, and follow the density of states away from the Fermi level. At a quarter of that temperature, the middle 90% of the states at the Fermi level have gaps of 0.017 to 0.037 meV, a spread of 85% of their mean. With a transition under 1 K, that spread is unsure, and isn't among the values.", "With an eighth of the points on the mesh for the Fermi surface, λ comes out within 1%, and the transition within 0.1 K. The full mesh's density of states is within 3% of the converged one. The phonons' own mesh wasn't refined. The phonons were calculated directly at none of the wavevectors that would double the primitive cell, so an instability there could be missed."]}, "run_times": {"this_property": ["r²SCAN single point (19 atoms, 36 k-points): 15 s on 4 vCPUs (AMD EPYC).", "r²SCAN single point (19 atoms, 240 k-points): 11 s on 16 vCPUs (AMD EPYC).", "r²SCAN relaxation (19 atoms, 135 k-points, 2 steps): 10 s on 16 vCPUs (AMD EPYC).", "r²SCAN DFPT electron–phonon coupling with its ground state, Boltzmann resistivity and Eliashberg equations (19 atoms, 243 k-points, 9-point q-mesh, 4,608-point fine k- and q-mesh): 1.9 h on 60 vCPUs (AMD EPYC).", "Together these used 114 vCPU-hours."]}}